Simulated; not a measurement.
{"formula": "NiRuZnAl", "space_group": "Pmmm", "property": "Bader charges", "method": {"name": "r²SCAN, with Bader's analysis of the density", "program": "our DFT code", "known_error": "In our tests on over 100 crystals, our DFT code's and VASP's mean charges of an element differed by 0.01 e in the median, and by about 0.3 e at most, in perchlorates, where our DFT code's match a calculation with all the electrons."}, "notes": ["A Bader charge is not an oxidation state: in a salt it's usually smaller, and in an alloy it also counts how the atoms share the space.", "Our own script averages the atoms' charges, and gives any maximum of the density on a bond between two like atoms of a non-metal or metalloid to those atoms.", "Electrons between the atoms, as in an electride, count as an atom's unless the density has a maximum there."], "values": {"mean_charges_e": {"Ni": -0.63, "Ru": -1.55, "Zn": 0.25, "Al": 1.93}, "mean_basin_volumes_Å3": {"Ni": 13.9, "Ru": 19.7, "Zn": 10.9, "Al": 5.6}}, "structure": {"cell": {"a": 3.067, "b": 4.007, "c": 4.078}, "sites": [["Ni", "1a", 0, 0, 0], ["Ru", "1g", 0, 0.5, 0.5], ["Zn", "1f", 0.5, 0.5, 0], ["Al", "1d", 0.5, 0, 0.5]], "relaxed_in": "r²SCAN", "starting_structure": "a calculated one from the Alexandria database"}, "ground_state": {"method": "r²SCAN", "program": "our DFT code", "energy_above_hull_meV_per_atom": 48, "magnetic_order": "none"}, "run_times": {"this_property": ["Our DFT code, r²SCAN single point with Bader charges (4 atoms, 4,224 k-points): 33 s on 4 vCPUs (AMD EPYC)."]}}